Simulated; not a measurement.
{"formula": "Ce3GaBr3", "space_group": "Pm-3m", "property": "magnetic ground state among collinear orders", "method": {"name": "r²SCAN+rVV10", "program": "dft", "known_error": "On compounds of Ce, Yb and the actinides in our tests, it told rightly whether a magnet has a net moment or is an antiferromagnet in 29 of 41, and gave moments to 30 of 43 that have no magnetic order."}, "notes": ["The moments are spins alone, and a site's is that within a sphere whose radius is about 0.4 of its atom's shortest bond.", "r²SCAN leaves the 4f electron of trivalent Ce at the Fermi level, which can make an insulator a metal. A partly filled 4f shell has several states in r²SCAN, and a calculation can end in one that is up to 0.1 eV per atom above the lowest.", "Without a U, r²SCAN+rVV10 can turn an insulating oxide or halide with moments into a metal.", "r²SCAN+rVV10 can give a metal moments that are too large, or that the real one lacks, and can choose the wrong order.", "The moment on Ce is the spin alone, without the orbital moment, which opposes the spin and is usually larger."], "caution": "Some of these results are doubtful; see the notes after them.", "values": {"magnetic_order": "antiferromagnetic", "kind_of_order_is_decided_in_this_method": false, "net_moment_μB_per_formula_unit": 0.0, "site_moments_μB": {"Ce": [1.09, -1.09]}, "list_of_orders": [{"order": "the ground state's order (spins opposed in half of the Ce–Ce pairs at 4.27 Å and all of the bridged Ce–Ce pairs at 6.04 Å)", "energy_meV_per_magnetic_atom": -0.1}, {"order": "parallel spins", "energy_meV_per_magnetic_atom": 0}, {"order": "spins opposed in 2/3 of the Ce–Ce pairs at 4.27 Å and 1/3 of the bridged Ce–Ce pairs at 6.04 Å", "energy_meV_per_magnetic_atom": 1.3}]}, "structure": {"cell": {"a": 6.044}, "sites": [["Ce", "3c", 0, 0.5, 0.5], ["Ga", "1b", 0.5, 0.5, 0.5], ["Br", "3d", 0.5, 0, 0]], "relaxed_in": "r²SCAN+rVV10", "starting_structure": "a measured one from the Crystallography Open Database"}, "ground_state": {"method": "r²SCAN+rVV10", "program": "dft", "energy_above_hull_meV_per_atom": 0}, "notes_on_the_results": {"notes": ["By their coarse meshes of k-points, the list's energies can be several meV off.", "One compound that might be among its lowest competing phases, Ce₁₀Ga₅Br₄ (from the Materials Project, space group I4/mcm, with 38 atoms in its primitive cell), went uncalculated, so the energy above the hull may be too low.", "The magnetic order is undecided, since the lowest states are too close to rank with confidence. One of them has a net moment of 3.4 μB per formula unit, and the values are for another. Spins are opposed in half of the Ce–Ce pairs at 4.27 Å and in all at 6.04 Å. The spins form alternating (111) layers, 3.5 Å apart. The pairs that Br bridges at over 140° are Ce–Br–Ce at 6.04 Å (180°), all opposed.", "This is the lowest state found from 17 collinear starts. The list's distances and energies, per Ce, are from rougher runs with fewer k-points, on one structure close to the final one. With the two compared states relaxed and with the full k-points, this state lies 2.2 meV per Ce below parallel spins. The list leaves out further states, from +25 up.", "The starting structure's symmetry leaves electrons in a partly filled degenerate level, so strains that split it were tried too, and led to this state. Parallel spins weren't found with the same distortion, so the small difference between the two may hold more than a coupling of the spins.", "Spin–orbit coupling, which the search of orders leaves out, splits an f shell's levels by itself, so the real crystal may gain nothing by distorting."]}}